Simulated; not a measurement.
{"formula": "Ca2ZnSnF8", "space_group": "P2/m", "property": "elastic stiffness", "method": {"name": "r²SCAN, from the stresses under strains of about 1% with the atoms relaxed, at 0 K", "program": "dft", "known_error": "In our tests of r²SCAN on semiconductors and insulators without moments, the bulk modulus was typically 6% from the measured one (167 crystals), and the shear modulus 4%, mostly too high (57)."}, "notes": ["The constants are the independent ones, in Voigt's notation, with x along a and y in the plane of a and b.", "The first three moduli are a polycrystal's, as Hill's means of Reuss's and Voigt's bounds, and they give the sound speeds and the Debye temperature. The hydrostatic bulk modulus is a single crystal's, in the limit of zero pressure. The minimum conductivity is Cahill's estimate of what vibrations alone would carry in the same solid fully disordered, at high temperature, and isn't the crystal's.", "An elastically stable crystal can still have unstable vibrations.", "The values leave out spin–orbit coupling.", "The remaining notes are on the crystal's structure and ground state.", "The gap of a halide in r²SCAN is typically 25 to 35% too narrow, by our tests."], "caution": "Some of these results are doubtful; see the notes after them.", "structure": {"cell": {"a": 3.99, "b": 7.558, "c": 5.386, "beta": 95.33}, "sites": [["Ca", "2i", 0, 0.2359, 0], ["Zn", "1g", 0.5, 0, 0.5], ["Sn", "1h", 0.5, 0.5, 0.5], ["F", "2m", 0.0674, 0, 0.2678], ["F", "2n", 0.0079, 0.5, 0.7663], ["F", "4o", 0.4597, 0.2233, 0.7468]], "relaxed_in": "r²SCAN", "starting_structure": "a calculated one from the Alexandria database"}, "values": {"bulk_modulus_GPa": 83.0, "shear_modulus_GPa": 22.7, "young_modulus_GPa": 62.4, "poisson_ratio": 0.37, "elastically_stable": true, "elastic_constants_GPa": {"C11": 100, "C12": 72.4, "C13": 55.4, "C22": 134, "C23": 55.8, "C33": 155, "C44": 7.5, "C55": 24.5, "C66": 42.6, "C15": 1.6, "C25": 5.9, "C35": -1.0, "C46": 7.2}, "density_g_per_cm3": 4.27, "hydrostatic_bulk_modulus_GPa": 81.9, "bulk_modulus_bounds_GPa": [81.9, 84.1], "shear_modulus_bounds_GPa": [16.7, 28.6], "universal_anisotropy_index": 3.6, "bulk_over_shear_modulus": 3.66, "young_moduli_along_x_y_z_GPa": [56.2, 78.5, 121], "linear_compressibilities_along_x_y_z_per_TPa": [6.17, 2.84, 3.21], "longitudinal_sound_speed_km_per_s": 5.15, "transverse_sound_speed_km_per_s": 2.3, "mean_sound_speed_km_per_s": 2.6, "debye_temperature_K": 325, "minimum_lattice_thermal_conductivity_W_per_m_K": 0.96}, "ground_state": {"method": "r²SCAN", "program": "dft", "energy_above_hull_meV_per_atom": 101, "magnetic_order": "none"}, "notes_on_the_results": {"notes": ["The crystal is so anisotropic that its polycrystal's shear modulus, and what follows from that, is only a rough guide."]}, "run_times": {"this_property": ["r²SCAN relaxation in a fixed cell for the elastic constants, 9 runs (12 atoms, 112 k-points): from 7 s (1 step) to 14 s (5 steps) on 16 vCPUs (AMD EPYC), summing to 98 s."]}}